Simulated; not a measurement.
{"formula": "VRhGa", "space_group": "P-62m", "property": "orbital make-up of the electronic states", "method": {"name": "r²SCAN, with Löwdin's projections of the states", "program": "our DFT code", "known_error": "In our tests on 61 crystals, our DFT code and VASP agreed within 0.05 eV on a centre and 1 point on a share nine times in ten, but another choice of orbitals often changes a share by 10 to 60% of itself, and typically moves a centre by 0.1 eV, or by 0.3 for an early metal's d and 0.7 for a metal's p."}, "notes": ["Our DFT code projects the states on free atoms' orbitals, made orthogonal by Löwdin's method, and our own script averages over energy, so counts and shares are approximate.", "A shell's centre is the mean energy of the middle 80% of its filled states, over all its element's atoms, and its marks are the means around their 10% and 90% points. Its count includes its share of the bonds, so a formally empty shell has one too.", "Energies are from the Fermi level, and states are counted down to −12 eV, or −17 for V 3d, Ga 4s and Ga 4p. A shell may have gaps between its marks, so its centre is a mean and needn't be a level. Weight in a distant band can pull a mark far out, and the centre too.", "Densities of states are of both spins, and are converged to about 5%, except beside narrow peaks and in dips. Those at the Fermi level are averaged over about 0.1 eV, so beside a steep edge they take in its tail.", "The rest of the states lies in shells that aren't named, such as most elements' outer s, or in no orbital, as between the atoms. Most metals' empty p shells aren't projected on, so their neighbours' counts and shares take in part of that weight."], "caution": "The crystal's structure or ground state is in some doubt; see the notes after the results.", "values": {"filled_shells": {"V 3d": {"electrons_per_atom": 3.8, "centre_eV": -1.93, "lower_mark_eV": -4.6, "upper_mark_eV": -0.5}, "Rh 4d": {"electrons_per_atom": 8.3, "centre_eV": -3.27, "lower_mark_eV": -5.1, "upper_mark_eV": -1.4}, "Ga 4s": {"electrons_per_atom": 1.1, "centre_eV": -7.49, "lower_mark_eV": -9.6, "upper_mark_eV": -2.7}, "Ga 4p": {"electrons_per_atom": 2.4, "centre_eV": -3.7, "lower_mark_eV": -7.2, "upper_mark_eV": -0.9}}, "states_at_the_fermi_level_per_eV_per_atom": 0.21, "mean_states_per_eV_per_atom_in_ranges_from_the_fermi_level": {"−1.5 to 0 eV": 0.74, "−0.3 to 0 eV": 0.3, "0 to 0.3 eV": 0.61, "0 to 1.5 eV": 1.03}, "shares_at_the_fermi_level_percent": {"V 3d": 57, "Rh 4d": 21, "Ga 4p": 16, "Ga 4s": 1, "the rest": 6}, "states_at_the_fermi_level_per_eV_per_atom_of_its_element": {"V 3d": 0.36, "Rh 4d": 0.13, "Ga 4s": 0.004, "Ga 4p": 0.098}}, "structure": {"cell": {"a": 7.213, "c": 2.775}, "sites": [["V", "3f", 0.3615, 0, 0], ["Rh", "1a", 0, 0, 0], ["Rh", "2d", "1/3", "2/3", 0.5], ["Ga", "3g", 0.6983, 0, 0.5]], "relaxed_in": "r²SCAN", "starting_structure": "a calculated one from the Open Quantum Materials Database"}, "ground_state": {"method": "r²SCAN", "program": "our DFT code", "energy_above_hull_meV_per_atom": 42, "magnetic_order": "antiferromagnetic"}, "notes_on_the_results": {"notes": ["Within 1.5 eV of the Fermi level the density of states, per eV and atom and averaged over about 0.1 eV, is highest (2.00) at +1.30 eV. Within 1.5 eV of the Fermi level it is lowest (0.18) at −0.10 eV.", "The remaining notes are on the crystal's structure and ground state.", "Only some starts reach its moments, and DFT often gives such a metal moments that the real one lacks, so this one's may not be real."]}, "run_times": {"this_property": ["Our DFT code, r²SCAN single point with density of states (18 atoms, 252 k-points, 1,452-point k-mesh for the density of states, spin-polarised): 5.0 min on 16 vCPUs (Intel Xeon)."]}}